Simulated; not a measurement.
{"formula": "YP3O9", "space_group": "P2_1/m", "property": "Bader charges", "method": {"name": "r²SCAN, with Bader's analysis of the density", "program": "our DFT code", "known_error": "In our tests on over 100 crystals, our DFT code's and VASP's mean charges of an element differed by 0.01 e in the median, and by about 0.3 e at most, in perchlorates, where our DFT code's match a calculation with all the electrons."}, "notes": ["Sites are numbered by element in the order of the structure's list, and are given only where an element's atoms differ by 0.05 e or more.", "A Bader charge is not an oxidation state: in a salt it's usually smaller, and in an alloy it also counts how the atoms share the space.", "Our own script averages the atoms' charges, and gives any maximum of the density on a bond between two like atoms of a non-metal or metalloid to those atoms.", "The remaining notes are on the crystal's structure and ground state.", "The gap in r²SCAN is typically 20 to 30% too narrow, by our tests."], "values": {"mean_charges_e": {"Y": 2.41, "P": 3.9, "O": -1.57}, "charges_of_unlike_sites_e": {"O1": -1.55, "O2": -1.55, "O3": -1.54, "O4": -1.54, "O5": -1.54, "O6": -1.6, "O7": -1.55, "O8": -1.55, "O9": -1.6, "O10": -1.56, "O11": -1.61}, "mean_basin_volumes_Å3": {"Y": 12.7, "P": 2.9, "O": 17.7}}, "structure": {"cell": {"a": 7.008, "b": 9.714, "c": 11.047, "beta": 91.86}, "sites": [["Y", "2e", 0.1731, 0.25, 0.4633], ["Y", "2e", 0.3117, 0.25, 0.9815], ["P", "2e", 0.6851, 0.25, 0.3727], ["P", "2e", 0.8224, 0.25, 0.8949], ["P", "4f", 0.2663, 0.0102, 0.2326], ["P", "4f", 0.3271, 0.0339, 0.716], ["O", "2e", 0.4904, 0.25, 0.4228], ["O", "2e", 0.626, 0.25, 0.9424], ["O", "2e", 0.8524, 0.25, 0.4595], ["O", "2e", 0.989, 0.25, 0.9816], ["O", "4f", 0.1492, 0.0864, 0.32], ["O", "4f", 0.151, 0.6251, 0.1974], ["O", "4f", 0.2292, 0.0911, 0.6057], ["O", "4f", 0.2804, 0.0902, 0.8363], ["O", "4f", 0.2959, 0.6279, 0.723], ["O", "4f", 0.3279, 0.0839, 0.122], ["O", "4f", 0.449, 0.5503, 0.3052]], "relaxed_in": "r²SCAN", "starting_structure": "a measured one from the Crystallography Open Database"}, "ground_state": {"method": "r²SCAN", "program": "our DFT code", "energy_above_hull_meV_per_atom": 0, "magnetic_order": "none"}, "notes_on_the_results": {"notes": ["The basins leave out 4% of the cell, where the density is under 0.001 electrons per bohr³."]}, "run_times": {"this_property": ["Our DFT code, r²SCAN single point with Bader charges (52 atoms, 60 k-points): 35 s on 16 vCPUs (AMD EPYC)."]}}